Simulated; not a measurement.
{"compound": "Zr(C16H29Si)(C7H7)", "formula": "C23H36SiZr", "g_per_mol": 431.8, "ligands_with_charges_guessed_from_their_bond_lengths": {"C16H29Si": "Cc1c(C(C)C)c(C(C)C)c(C)[c-]1[Si](C)(C)C, bound by 5 C", "C7H7": "C1=CC=C[CH-]C=C1, bound by 7 C"}, "crystal": "The start is a measured structure (at 150 K, Bauer et al., 2014, doi:10.1039/c4dt01581a; COD 7032577). As it's used here, it's in Cmce and is made of molecules, with 4 C23H36SiZr in a primitive cell.", "method": "Plane-wave PAW DFT in VASP 6.6.1, at 520 eV, without spin–orbit coupling. rev-vdW-DF2 relaxed the crystal, with its cell and in its starting symmetry unless a mode at Γ proved clearly unstable, and the free molecule. r²SCAN-D4, r²SCAN+rVV10 and, in all but the dearest crystals, PBE0-D4 are single points on those structures. The compound is taken to stay this crystal and to evaporate whole: melting, other crystal forms, the loss of a ligand and decomposition weren't calculated, so a value doesn't show that it can be sublimed. Each molecule is in a cube that keeps it over 9 Å from its images, with a dipole correction. The crystal's k-mesh is 2×2×1 for its energies, in a primitive cell of 10.0×10.0×21.4 Å, and repeats over at least 10.5 Å for its relaxation. PBE0's exact exchange is cut off at 7 Å in both phases. No larger or smaller molecule was tried in the vapour. Its vibrations weren't calculated, so it has no vapour pressure, and the crystal's stability is untested.", "known_errors": ["In a check against measurements, rev-vdW-DF2 met our marks for enthalpies and temperatures, but missed our mark for changes between like compounds. They're mostly halides, carbonyls, cyclopentadienyls and β-diketonates, with no amide or alkoxide. Some vibrations, single points and gases' shapes were redone after its first scores.", "On 69 measured crystals the enthalpy's mean error was 13% in rev-vdW-DF2, 13% in r²SCAN-D4, 19% in r²SCAN+rVV10 and 11% in PBE0-D4, with biases of +8%, +3%, +17% and +3%. Part of that is the measurements', as two of one compound differ by 13% on average, in the 39 that have several. In rev-vdW-DF2 the change between 92 like pairs was off by 14 kJ/mol (81% of its mean size), with the right sign in 40 of the 53 changes of 10 kJ/mol or more.", "On 29, the kelvins at which a measured pressure is reached were off by 8%, 12%, 8% and 12%, in that order of methods, and the pressures by a mean 1.0, 1.6, 1.0 and 1.7 powers of ten. For the 16 metal-organics, hypothetical packings included, log10 of the calculated pressure over the measured one averaged +1.2, +1.9, +0.1 and +2.4, and 9 M(acac)3's entropies of sublimation were 12 to 20% too high, which r²SCAN+rVV10's high enthalpies offset.", "Hypothetical packings were off by 24% in 25 enthalpies and 15% in 6 temperatures, in rev-vdW-DF2. The worst temperature, ZrBr4's, was off by -44%.", "A second DFT program, our DFT code, repeated 44 early crystals' static energies on the same structures. It differed by a mean 1.5% in r²SCAN+rVV10, but was always lower in rev-vdW-DF2: by 4 to 7% for compounds with carbon, and by up to 18% for halides.", "In small crystals, 680 eV (six tested) or finer grids (five) moved the static energies by 0.6% at most. Another 3 Å on the least vacuum and the mesh's least repeat (eleven) moved them by up to 0.3%, or 2% in SbI3. A larger cell for the vibrations moved six crystals' entropies by up to 1.6%, and their lowest optical modes by up to 7%, but in 39 whose first cell had forces of over 0.04 eV/Å it moved the entropy by up to 6%, and in 17 of those a low mode by 10 to 58%. ", "For a random 30 early molecules of over 35 atoms, a longer search of the gas's shapes, from another seed, gained at most 0.6 kJ/mol (0.3% of the static energy). "], "spin": {"net_unpaired_electrons": "0", "about": "The lowest that was found in r²SCAN, for the molecule in its starting shape. It's held in both phases, with the crystal's molecules parallel.", "others_in_kJ_per_mol_above_it": {"2": 179}}, "sublimation": [{"change": "Zr(C16H29Si)(C7H7), crystal → Zr(C16H29Si)(C7H7), gas", "static_energy_kJ_per_mol": {"rev-vdW-DF2": 141.6, "r²SCAN-D4": 121.1, "r²SCAN+rVV10": 145.4, "PBE0-D4": 112.8, "range": "32.6 kJ/mol, 25% of their mean size"}, "enthalpy_at_298_K_kJ_per_mol_guessed_as_2RT_less": {"rev-vdW-DF2": 136.6, "r²SCAN-D4": 116.2, "r²SCAN+rVV10": 140.4, "PBE0-D4": 107.9, "range": "32.5 kJ/mol, 26% of their mean size"}}], "parts_of_the_first_static_energy_kJ_per_mol": {"parting_the_rigid_molecules_in_rev-vdW-DF2": 145.4, "their_relaxing_in_the_gas_in_rev-vdW-DF2": -3.8, "the_D4_term_of_r²SCAN-D4": 85.2, "the_D4_term_of_PBE0-D4": 135.8}, "in_rev-vdW-DF2": {"mean_bonds_Å": {"measured": {"Zr–C": 2.406}, "relaxed_crystal": {"Zr–C": 2.419}, "gas": {"Zr–C": 2.419}}, "crystal": {"density_g_per_cm3": 1.346, "short_contacts_between_molecules_Å": {"C···H": 2.71, "H···H": 2.19, "C···C": 3.49}, "space_group": "Cmce", "hall_symbol": "-C 2ac 2", "cell_Å_and_degrees": [14.412, 13.836, 21.368, 90.0, 90.0, 90.0], "fractional_sites": "Zr 0.0000 0.6719 0.6967; Si 0.0000 0.8295 0.5477; C 0.3079 0.9830 0.6737; C 0.3606 0.9140 0.5696; C 0.3202 0.1743 0.5814; C 0.3910 0.9642 0.6304; C 0.1055 0.9009 0.5722; C 0.0000 0.8201 0.4598; C 0.0496 0.6288 0.7990; C 0.1115 0.7014 0.7759; C 0.0895 0.7911 0.7459; C 0.0000 0.8315 0.7328; C 0.9499 0.5520 0.6158; C 0.9194 0.6447 0.5943; C 0.0000 0.7037 0.5820; H 0.3305 0.0151 0.7183; H 0.2731 0.9138 0.6843; H 0.2558 0.0312 0.6526; H 0.3103 0.9584 0.5436; H 0.3273 0.8441 0.5803; H 0.9202 0.4005 0.5385; H 0.2768 0.1110 0.5709; H 0.8172 0.7218 0.5401; H 0.7871 0.7134 0.6204; H 0.9355 0.4124 0.6558; H 0.1678 0.8802 0.5458; H 0.1215 0.8924 0.6223; H 0.0932 0.9785 0.5633; H 0.0000 0.8923 0.4380; H 0.0616 0.7816 0.4421; H 0.5825 0.0626 0.8159; H 0.6852 0.1824 0.7771; H 0.1487 0.8314 0.7273; H 0.0000 0.8987 0.7059"}, "gas": {"Zr(C16H29Si)(C7H7)": {"search": "The learned potential OrbMol-v2 relaxed 40 shaken starts, with any groups turned, and no other isomer tried. DFT relaxed the shape that it has in the crystal's start, and the potential's lowest. The first ended lower, by 0.3 kJ/mol. One ring was then turned halfway to its next atom and it was relaxed again, which gained under 0.3 kJ/mol, if anything.", "ligand_atoms_at_bonding_distance": "Zr has 12 C", "dipole_D": 2.92, "structure_Å": "Zr -0.422 0.295 0.909; Si 3.055 -0.330 -0.696; C -2.514 2.378 -1.525; C -1.842 1.268 -3.716; C -2.706 -2.642 0.014; C -2.005 -2.998 -2.408; C 0.934 2.109 -1.823; C 0.745 -2.828 -0.310; C -2.109 1.064 -2.213; C -2.225 -1.970 -1.283; C 3.672 -1.534 0.620; C 3.782 1.357 -0.266; C 3.757 -0.868 -2.363; C -2.026 0.141 2.650; C -1.974 1.509 2.231; C -0.945 -0.739 2.965; C -0.827 2.336 2.022; C 0.460 -0.466 2.944; C 0.554 2.001 2.188; C 1.126 0.755 2.604; C -0.961 0.313 -1.565; C -1.014 -1.067 -1.142; C 0.386 0.769 -1.406; C 0.301 -1.449 -0.726; C 1.180 -0.312 -0.870; H -2.763 2.204 -0.467; H -3.402 2.804 -2.021; H -1.721 3.139 -1.559; H -0.989 1.942 -3.888; H -2.724 1.706 -4.210; H -1.613 0.309 -4.206; H -2.920 -1.889 0.787; H -3.632 -3.209 -0.178; H -1.969 -3.345 0.428; H -1.205 -3.711 -2.155; H -2.926 -3.575 -2.591; H -1.721 -2.497 -3.346; H 0.142 2.795 -2.142; H 1.627 1.995 -2.676; H 1.492 2.603 -1.015; H -0.099 -3.517 -0.207; H 1.426 -3.259 -1.066; H 1.284 -2.821 0.648; H -2.996 0.411 -2.142; H -3.062 -1.329 -1.609; H 3.558 -2.586 0.321; H 3.161 -1.395 1.585; H 4.747 -1.352 0.783; H 3.736 2.067 -1.105; H 3.284 1.819 0.600; H 4.846 1.223 -0.007; H 4.859 -0.904 -2.342; H 3.392 -1.870 -2.642; H 3.457 -0.172 -3.163; H -3.021 -0.309 2.657; H -2.934 1.954 1.964; H -1.221 -1.776 3.167; H -1.026 3.324 1.603; H 1.110 -1.323 3.134; H 1.267 2.769 1.879; H 2.216 0.704 2.572"}}}, "run_times": ["r²SCAN single point on a molecule, to choose its spin, in VASP, 2 runs (61 atoms): 83 to 96 s each on 16 vCPUs (AMD EPYC).", "rev-vdW-DF2 relaxation of a crystal and its cell in VASP (244 atoms): 4,122 s on 32 vCPUs (AMD EPYC).", "single points on a crystal, up to r²SCAN+rVV10, in VASP (244 atoms): 1,709 s on 32 vCPUs (AMD EPYC).", "single points on a crystal, up to PBE0, in VASP (244 atoms): 5,311 s on 32 vCPUs (AMD EPYC).", "rev-vdW-DF2 single point on a molecule in its crystal's shape, in VASP (61 atoms): 295 s on 16 vCPUs (Intel Xeon).", "a search of a molecule's shapes, with the learned potential OrbMol-v2 (61 atoms): 499 s on 8 vCPUs (AMD EPYC).", "rev-vdW-DF2 relaxation of a molecule in VASP, 3 runs (61 atoms): 1,122 to 2,329 s each on 16 vCPUs (AMD EPYC, Intel Xeon).", "single points on a molecule, up to r²SCAN+rVV10, in VASP (61 atoms): 357 s on 16 vCPUs (AMD EPYC).", "single points on a molecule, up to PBE0, in VASP (61 atoms): 712 s on 16 vCPUs (Intel Xeon)."]}